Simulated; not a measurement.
{"formula": "BaO2", "space_group": "Pnma", "property": "large polarons", "method": {"name": "r²SCAN, by Fröhlich's model and Feynman's solution of it, from the band masses, the Born charges and the vibrations at Γ", "program": "dft", "known_error": "In our tests on six simple semiconductors and halides, the electrons' coupling lay within 20% of the value that follows from measurements in five (listed by Devreese, arXiv:cond-mat/0004497) and was half of it in CuCl (whose measured phonon we took from memory), and holes, edges of d or f bands and compounds of Pb, Bi or Po weren't tested."}, "notes": ["Masses are in electron masses, at the polar phonons' energy from each band edge, and α is the Fröhlich coupling. The model leaves out short-range forces, which can trap a carrier whatever its α.", "Here k is in the reciprocal vectors of the cell that is given.", "The remaining notes are on the crystal's structure and ground state.", "The gap in r²SCAN is typically 20 to 30% too narrow, by our tests."], "structure": {"cell": {"a": 8.6, "b": 5.367, "c": 4.332}, "sites": [["Ba", "4c", 0.1238, 0.25, 0.1607], ["O", "4c", 0.3124, 0.25, 0.6013], ["O", "4c", 0.4293, 0.25, 0.8481]], "relaxed_in": "r²SCAN", "starting_structure": "a guess, made by putting other elements into another crystal's structure, and relaxing or resizing it with learned potentials"}, "values": {"electron_frohlich_coupling": 5.82, "electron_polaron_binding_meV": null, "electron_polaron_mass_m_e": null, "hole_frohlich_coupling": null, "hole_polaron_binding_meV": null, "hole_polaron_mass_m_e": null, "mean_longitudinal_polar_phonon_meV": 40}, "ground_state": {"method": "r²SCAN", "program": "dft", "energy_above_hull_meV_per_atom": 23, "magnetic_order": "none"}, "notes_on_the_results": {"notes": ["ε∞ is 3.50 and ε₀ is 16.1, and 1/ε∞ − 1/ε₀, as a mean over directions, is 0.224. The longitudinal polar modes that screen most lie between 27 and 46 meV.", "Electrons, at the zone-boundary point k = (0.5, 0, 0.5): the conductivity mass is 1.7, and α uses ⟨√m⟩² = 1.9, over 2 bands. Summed over the polar modes, α is 5.82, and with a mean phonon of 40 meV the length √(ħ/2mω) is 7.0 Å. The polaron is bound by 258 meV, and its mass is 20. With the band's anisotropy, the coupling is taken to add to the polaron's mass as α = 6.73 would in a round band. The bands' mixing, which is left out, would make the polaron heavier. By direction and band, the masses run from about 1.0 to 6.6 or more, so one mass stands for them only roughly. The polaron's binding and mass count as no value, since so strongly coupled a carrier may well trap itself and hop, which a large polaron's model doesn't describe.", "Holes, at the zone-boundary point k = (0, 0.5, 0.5): their bands are flat in some direction, so they have no mass, and the model doesn't apply.", "The remaining notes are on the crystal's structure and ground state.", "The crystal lies 23 meV per atom above another structure of this formula, a measured one (COD 9013413) in space group I4/mmm."]}, "run_times": {"this_property": ["r²SCAN DFPT Γ-point phonons, permittivity and Born charges with their ground state (12 atoms, 48 k-points, further k-points of its own for the field's response): 21 s on 16 vCPUs (AMD EPYC).", "r²SCAN single point with band energies, 2 runs (12 atoms, 48 k-points, bands at 56 k-points): 21 to 32 s each on 4 vCPUs (Intel Xeon).", "Together these used 9.1 vCPU-minutes."]}}